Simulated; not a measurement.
{"formula": "K4CeTb3S8", "space_group": "R-3m", "property": "band gap", "method": {"name": "HSE06, without phonons or spin–orbit coupling", "program": "our DFT code", "known_error": "We have no test on such magnets, and in our tests on 44 magnetic insulators of 3d metals HSE06 missed the measured gap by 0.7 eV on average."}, "notes": ["Whether the gap is direct is left open, since the calculated cell is nearly 4 copies of a smaller one, whose bands it folds together.", "Real 4f levels can lie within the gap, and absorb light below it.", "The remaining notes are on the crystal's structure and ground state.", "Tb is calculated as trivalent, with its 4f electrons held in the core, so their moment and levels are left out. Its PAW file is pslibrary's, regenerated with an added f projector that was set by agreement with VASP.", "r²SCAN leaves the 4f electron of trivalent Ce at the Fermi level, which can make an insulator a metal. A partly filled 4f shell has several states in r²SCAN, and a calculation can end in one that is up to 0.1 eV per atom above the lowest.", "r²SCAN+rVV10 can choose the wrong magnetic order, or give one to a crystal that really has none."], "caution": "The crystal's structure or ground state is in some doubt; see the notes after the results.", "structure": {"cell": {"a": 8.166, "c": 21.801}, "sites": [["K", "3a", 0, 0, 0], ["K", "9e", 0.5, 0, 0], ["Ce", "3b", 0, 0, 0.5], ["Tb", "9d", 0.5, 0, 0.5], ["S", "6c", 0, 0, 0.2348], ["S", "18h", 0.1627, 0.8373, 0.0977]], "relaxed_in": "r²SCAN+rVV10", "starting_structure": "a calculated one from the Alexandria database"}, "values": {"band_gap_eV": 2.81, "gap_type": null, "least_direct_gap_eV": null}, "ground_state": {"method": "r²SCAN+rVV10", "program": "our DFT code", "energy_above_hull_meV_per_atom": 4, "band_gap_eV": 0.66, "magnetic_order_without_the_4f_moments_of_Tb": "ferromagnetic", "kind_of_order_is_decided_in_this_method": false}, "notes_on_the_results": {"notes": ["The remaining notes are on the crystal's structure and ground state.", "The magnetic order is undecided, since the lowest states are too close to rank with confidence. The spins lie 8.2 Å or more apart and hardly couple, so they would be paramagnetic at all but the lowest temperatures."]}, "run_times": {"this_property": ["Our DFT code, HSE06 single point with band energies (16 atoms, 16 k-points, bands at 4 k-points, spin-polarised): 3.1 min on 16 vCPUs (Intel Xeon)."]}}